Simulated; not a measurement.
{"material": "amorphous Ge₀.₉Hf₀.₁O₁.₂₂N₀.₅₂ on 4H-SiC", "family": "amorphous insulators on GaN and silicon carbide", "design": {"channel": "4H-SiC", "host": "Ge", "guest": "Hf", "share": 0.1, "nitrogen": 0.3}, "what": "one cell of amorphous Ge₀.₉Hf₀.₁O₁.₂₂N₀.₅₂", "formula": "Hf4Ge38N22O51", "method": "Quenched from the melt with the learned potential PET-MAD, which also gave the vibrations, and relaxed with its cell in r²SCAN (our DFT code). The gap with vibrations is from one snapshot, so its difference from the gap at rest is noisy. A gap is at Γ. It passes over one filled level for every 20 anions, and up to as many empty ones that are spread over fewer than ten atoms. The optical permittivity is from r²SCAN in VASP.", "check_against_measurements": {"summary": "Barriers for holes were compared with 18 photoemission values from three groups, mostly of simple oxides on GaN. A change of insulator within one group's values was 0.63 eV off, against 1.03 eV for predicting no change, but among the metal oxides alone it was hardly better than predicting no change. Barriers for electrons failed the same check (1.6 eV off, no better than no change), and oxynitrides, the interface's own dipole and the other properties are unchecked.", "properties": {"barrier for holes": {"bar": "missed, with an error in a change of 0.63 eV, where 0.5 was allowed and predicting no change gives 1.03", "least_change_taken_as_resolved": "0.65 eV"}}, "failed": {"barrier for electrons": "an error in a change of 1.63 eV, against a bar of 0.50 and 1.60 for predicting no change"}}, "caveats": ["By our own rule, a cell is partly crystallised if its cations' strongest Bragg peak is over half a perfect crystal's. Glassy ones have 0.15 to 0.4 of it, and some lie between.", "The hybrid's gaps of these glasses can miss those of real films by about 2 eV either way. Silica's is 9.9 eV against a measured 8.9 (Afanas'ev and Stesmans, 2000), and MgO's barriers on GaN are 2.3 eV for holes and 0.1 for electrons, against a measured 1.2 and 2.8 (Supardan and colleagues, 2019)."], "caution": "Some of these results are doubtful; see the notes after them.", "quench_ps": 14.7, "partly_crystallised": false, "density_g_cm3": 4.496, "optical_permittivity_zz": 3.362, "gap_ev": {"r2scan": 2.713, "hse06": 3.703, "dielectric_dependent_pbe0": 4.881, "dielectric_dependent_pbe0_with_vibrations": 4.577}, "cations": {"Ge": {"anions_around": 4.0, "median_bond_angstrom": 1.791}, "Hf": {"anions_around": 5.75, "median_bond_angstrom": 2.077}}, "largest_force_left_ev_angstrom": 0.023, "structure_from_learned_potential": {"lattice_angstrom": [[12.034, 0.0, 0.0], [0.0, 12.034, 0.0], [0.0, 0.0, 12.034]], "sites_fractional": [["Ge", 0.7594, 0.5359, 0.5823], ["Ge", 0.0721, 0.2607, 0.3301], ["Ge", 0.0602, 0.4196, 0.0076], ["Ge", 0.4611, 0.3783, 0.9407], ["Ge", 0.9145, 0.2527, 0.8508], ["O", 0.1382, 0.0508, 0.0288], ["O", 0.6533, 0.2013, 0.6028], ["N", 0.4014, 0.1253, 0.6077], ["Ge", 0.2772, 0.2075, 0.5914], ["O", 0.3846, 0.8443, 0.2819], ["O", 0.6241, 0.7008, 0.0561], ["N", 0.3663, 0.4477, 0.0314], ["Ge", 0.3294, 0.6303, 0.439], ["O", 0.1928, 0.2068, 0.8908], ["O", 0.7295, 0.4971, 0.9693], ["O", 0.9819, 0.2865, 0.221], ["O", 0.8562, 0.1107, 0.1034], ["O", 0.1545, 0.8994, 0.4098], ["O", 0.3803, 0.3112, 0.8386], ["Ge", 0.8225, 0.9871, 0.6659], ["O", 0.4207, 0.6427, 0.1587], ["Ge", 0.5848, 0.672, 0.4627], ["Ge", 0.6952, 0.8048, 0.9814], ["Ge", 0.3019, 0.8718, 0.3969], ["O", 0.4202, 0.8605, 0.0537], ["O", 0.1235, 0.0257, 0.77], ["Hf", 0.0413, 0.6497, 0.3932], ["N", 0.3443, 0.7696, 0.5003], ["O", 0.8348, 0.8478, 0.6988], ["Ge", 0.2359, 0.3279, 0.8212], ["O", 0.9709, 0.7087, 0.5356], ["Ge", 0.4247, 0.7645, 0.6301], ["Ge", 0.7054, 0.3919, 0.2652], ["O", 0.1678, 0.3695, 0.3165], ["O", 0.6324, 0.2794, 0.83], ["N", 0.1645, 0.4894, 0.1002], ["N", 0.474, 0.6044, 0.3847], ["Ge", 0.6015, 0.9296, 0.5087], ["N", 0.7573, 0.364, 0.4028], ["Ge", 0.6956, 0.0138, 0.1699], ["O", 0.4986, 0.9045, 0.6221], ["Ge", 0.9468, 0.6281, 0.1257], ["N", 0.9568, 0.9318, 0.9208], ["Ge", 0.9439, 0.7788, 0.9054], ["Ge", 0.294, 0.3903, 0.3957], ["N", 0.7741, 0.0857, 0.7746], ["O", 0.9958, 0.6924, 0.2471], ["O", 0.6189, 0.8104, 0.4288], ["N", 0.3124, 0.2578, 0.4548], ["Ge", 0.2347, 0.1583, 0.0196], ["Ge", 0.1704, 0.0461, 0.4333], ["O", 0.4581, 0.1736, 0.2477], ["O", 0.7963, 0.6289, 0.6872], ["N", 0.978, 0.2863, 0.9892], ["O", 0.5986, 0.8639, 0.8926], ["O", 0.989, 0.2829, 0.4487], ["Ge", 0.8505, 0.0184, 0.9823], ["Hf", 0.4822, 0.9639, 0.9462], ["O", 0.5476, 0.2987, 0.4305], ["O", 0.5388, 0.0741, 0.7928], ["N", 0.3425, 0.709, 0.7343], ["O", 0.9465, 0.4948, 0.0633], ["O", 0.2942, 0.4987, 0.4958], ["N", 0.8275, 0.1239, 0.8716], ["N", 0.7543, 0.9258, 0.0538], ["Hf", 0.4522, 0.1594, 0.4142], ["O", 0.805, 0.7358, 0.9156], ["O", 0.2203, 0.3097, 0.6789], ["Ge", 0.8944, 0.2537, 0.1127], ["Ge", 0.9066, 0.7249, 0.6653], ["Ge", 0.2783, 0.3981, 0.1478], ["N", 0.3683, 0.4292, 0.2671], ["O", 0.8411, 0.3661, 0.8065], ["N", 0.3671, 0.9411, 0.821], ["O", 0.5262, 0.2895, 0.0412], ["O", 0.7668, 0.3183, 0.1568], ["O", 0.977, 0.5029, 0.3669], ["Ge", 0.2546, 0.5318, 0.9727], ["Ge", 0.9045, 0.4009, 0.4396], ["Ge", 0.65, 0.3289, 0.5281], ["Ge", 0.1596, 0.7517, 0.0229], ["O", 0.714, 0.604, 0.4593], ["N", 0.1577, 0.444, 0.8825], ["O", 0.5503, 0.0287, 0.4227], ["O", 0.3188, 0.0223, 0.4101], ["O", 0.2149, 0.7863, 0.1537], ["N", 0.6592, 0.4376, 0.6321], ["N", 0.0145, 0.7143, 0.022], ["O", 0.2391, 0.2533, 0.1293], ["O", 0.1125, 0.1215, 0.3233], ["O", 0.9465, 0.0304, 0.605], ["N", 0.6162, 0.4947, 0.2013], ["Ge", 0.6936, 0.574, 0.083], ["Ge", 0.4811, 0.1704, 0.1077], ["Ge", 0.4733, 0.5394, 0.2485], ["Ge", 0.4262, 0.02, 0.7069], ["N", 0.2753, 0.6774, 0.9582], ["O", 0.0048, 0.2253, 0.7382], ["O", 0.5368, 0.4749, 0.8694], ["O", 0.8056, 0.6271, 0.1611], ["N", 0.1539, 0.1188, 0.5629], ["N", 0.1715, 0.8494, 0.9083], ["O", 0.9958, 0.7202, 0.7806], ["Ge", 0.1005, 0.9779, 0.9042], ["Ge", 0.2956, 0.7956, 0.8395], ["O", 0.7196, 0.9866, 0.5651], ["O", 0.2043, 0.6545, 0.3665], ["Ge", 0.3613, 0.7754, 0.1548], ["Hf", 0.6891, 0.4333, 0.8176], ["Ge", 0.0522, 0.1052, 0.6715], ["Ge", 0.6466, 0.1658, 0.7452], ["O", 0.8869, 0.4645, 0.5674], ["O", 0.5774, 0.0637, 0.0702], ["O", 0.3749, 0.1061, 0.0225], ["O", 0.5393, 0.6772, 0.6011]]}, "structure_after_r2scan": {"lattice_angstrom": [[12.178, -0.376, 0.372], [-0.376, 11.783, 0.046], [0.372, 0.046, 11.857]], "sites_fractional": [["Ge", 0.7542, 0.5407, 0.5716], ["Ge", 0.0539, 0.2409, 0.3388], ["Ge", 0.0584, 0.4181, 0.0175], ["Ge", 0.4666, 0.3964, 0.9267], ["Ge", 0.912, 0.257, 0.8517], ["O", 0.1434, 0.0439, 0.0294], ["O", 0.6496, 0.195, 0.591], ["N", 0.398, 0.1156, 0.6032], ["Ge", 0.2858, 0.2062, 0.5939], ["O", 0.383, 0.8448, 0.2796], ["O", 0.6196, 0.6793, 0.0588], ["N", 0.3646, 0.4527, 0.0213], ["Ge", 0.3318, 0.6323, 0.4412], ["O", 0.2043, 0.2178, 0.9002], ["O", 0.7459, 0.4872, 0.9749], ["O", 0.9732, 0.2689, 0.2265], ["O", 0.8388, 0.1032, 0.1021], ["O", 0.146, 0.8845, 0.4259], ["O", 0.388, 0.3427, 0.816], ["Ge", 0.8193, 0.9862, 0.662], ["O", 0.408, 0.6384, 0.1649], ["Ge", 0.5863, 0.6762, 0.4575], ["Ge", 0.6877, 0.7909, 0.979], ["Ge", 0.2905, 0.8543, 0.3964], ["O", 0.4316, 0.8614, 0.0558], ["O", 0.1356, 0.0372, 0.7686], ["Hf", 0.049, 0.6722, 0.4007], ["N", 0.3503, 0.7714, 0.5073], ["O", 0.8134, 0.8439, 0.7035], ["Ge", 0.2423, 0.342, 0.8204], ["O", 0.9578, 0.7168, 0.5393], ["Ge", 0.4273, 0.7612, 0.6347], ["Ge", 0.6793, 0.3707, 0.2826], ["O", 0.1654, 0.3408, 0.3269], ["O", 0.6376, 0.2915, 0.8226], ["N", 0.1661, 0.4793, 0.1083], ["N", 0.4743, 0.601, 0.387], ["Ge", 0.6088, 0.9368, 0.5028], ["N", 0.7701, 0.3779, 0.4006], ["Ge", 0.6844, 0.0137, 0.1638], ["O", 0.5077, 0.9068, 0.6239], ["Ge", 0.9398, 0.6266, 0.1423], ["N", 0.9565, 0.9336, 0.9224], ["Ge", 0.9441, 0.7762, 0.9126], ["Ge", 0.2869, 0.3837, 0.3957], ["N", 0.7719, 0.0925, 0.7641], ["O", 0.9902, 0.7013, 0.2586], ["O", 0.6171, 0.8191, 0.416], ["N", 0.3423, 0.2687, 0.4624], ["Ge", 0.2452, 0.1542, 0.0204], ["Ge", 0.164, 0.0367, 0.4355], ["O", 0.464, 0.1715, 0.2339], ["O", 0.783, 0.616, 0.6989], ["N", 0.9663, 0.2877, 0.9935], ["O", 0.6028, 0.8494, 0.8838], ["O", 0.9727, 0.2802, 0.458], ["Ge", 0.8421, 0.0135, 0.9752], ["Hf", 0.4981, 0.96, 0.9382], ["O", 0.5786, 0.2969, 0.392], ["O", 0.5398, 0.0781, 0.7878], ["N", 0.341, 0.6979, 0.7422], ["O", 0.9492, 0.4856, 0.0946], ["O", 0.2669, 0.5014, 0.4865], ["N", 0.8209, 0.1235, 0.8681], ["N", 0.7412, 0.917, 0.0513], ["Hf", 0.4484, 0.1494, 0.3991], ["O", 0.8046, 0.7278, 0.92], ["O", 0.2234, 0.3076, 0.6803], ["Ge", 0.8791, 0.2508, 0.1226], ["Ge", 0.8923, 0.7265, 0.674], ["Ge", 0.2801, 0.3928, 0.1452], ["N", 0.363, 0.4253, 0.2641], ["O", 0.8507, 0.3711, 0.7992], ["N", 0.374, 0.9341, 0.8271], ["O", 0.5223, 0.3053, 0.0274], ["O", 0.7477, 0.296, 0.1711], ["O", 0.0094, 0.5118, 0.3768], ["Ge", 0.2551, 0.538, 0.9779], ["Ge", 0.9127, 0.4108, 0.439], ["Ge", 0.663, 0.3268, 0.5177], ["Ge", 0.1526, 0.7601, 0.0322], ["O", 0.7183, 0.6228, 0.4559], ["N", 0.1591, 0.4541, 0.8843], ["O", 0.5574, 0.039, 0.4227], ["O", 0.3092, 0.0196, 0.3981], ["O", 0.2109, 0.8001, 0.1594], ["N", 0.6551, 0.4331, 0.6244], ["N", 0.0096, 0.7106, 0.0284], ["O", 0.2495, 0.2422, 0.1372], ["O", 0.0886, 0.0988, 0.3323], ["O", 0.9562, 0.019, 0.6147], ["N", 0.6099, 0.4825, 0.2064], ["Ge", 0.6958, 0.5604, 0.0897], ["Ge", 0.4876, 0.1755, 0.0898], ["Ge", 0.4727, 0.538, 0.2466], ["Ge", 0.4284, 0.018, 0.7066], ["N", 0.2755, 0.69, 0.9755], ["O", 0.0114, 0.2285, 0.7428], ["O", 0.5608, 0.4965, 0.8685], ["O", 0.7988, 0.6278, 0.1694], ["N", 0.1558, 0.1277, 0.5562], ["N", 0.1613, 0.8439, 0.9017], ["O", 0.9872, 0.7249, 0.7781], ["Ge", 0.1029, 0.9783, 0.902], ["Ge", 0.2939, 0.793, 0.8434], ["O", 0.7353, 0.9865, 0.5479], ["O", 0.2189, 0.688, 0.3686], ["Ge", 0.3551, 0.7727, 0.1527], ["Hf", 0.7094, 0.4508, 0.8127], ["Ge", 0.0568, 0.1089, 0.6746], ["Ge", 0.6521, 0.1754, 0.7394], ["O", 0.8847, 0.482, 0.5643], ["O", 0.5858, 0.0755, 0.0495], ["O", 0.3812, 0.1041, 0.0127], ["O", 0.54, 0.679, 0.6001]]}, "notes_on_the_results": {"known_limit": "Against 12 measured cases on GaN and SiC, ten of this method's conduction edges were within about 0.8 eV, as often high as low. MgO's was about 3 eV too low, and that of an oxide of Al and Ti 1.5 eV too high. So a change in the barrier for electrons between insulators was no better than predicting none. "}, "run_times": ["r²SCAN and HSE06 on the channel's crystal in our DFT code (8 atoms): 8 s on 16 vCPUs (Intel Xeon).", "melt, quench and vibrations of the glass with PET-MAD, 6 runs (115 atoms): 2,182 to 2,386 s each on 4 vCPUs (AMD EPYC).", "r²SCAN relaxation of the glass in our DFT code, 6 runs (115 atoms): 84 to 651 s each on 16 vCPUs (AMD EPYC, Intel Xeon).", "levels of the glass in our DFT code, once with HSE06 and twice with dielectric-dependent PBE0, 6 runs (115 atoms): 529 to 920 s each on 16 vCPUs (AMD EPYC, Intel Xeon).", "melt and quench of the insulator on the channel with PET-MAD, 10 runs (288 atoms): 850 to 1,805 s each on 16 vCPUs (AMD EPYC, Intel Xeon).", "r²SCAN relaxation of the stack in our DFT code, 10 runs (384 atoms): 177 to 505 s each on 16 vCPUs (AMD EPYC)."]}